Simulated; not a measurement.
{"material": "amorphous SiO₂/largely crystalline HfO₂ with an oxide layer of Po, at 10.9×10¹⁴ cations/cm²", "family": "thinner and thicker dipole layers between amorphous silica and largely crystalline hafnia", "design": {"dopant": "Po", "codopant": null, "share": 50, "cations": 12}, "added_cations_1e14_per_cm2": {"Po": 10.88}, "method": "Learned potentials made this structure. NEP89 quenched the two films, and PET-MAD relaxed them, and then, with every mass set to 25 u, melted the middle of the stack at 5000 K, held it at 3200 K for 4.5 ps, cooled it to 1400 K in 9 ps and then to 100 K, and relaxed it. r²SCAN at 500 eV (PAW, Γ point, dipole correction) then relaxed it for up to 12 steps, towards 0.12 eV/Å. Atoms tagged 0 stayed where the potentials put them, and those tagged 2 moved as one body. The undoped stacks' and crystalline oxides' values were calculated beforehand in the DFT code, with the same PAW files. A threshold shift is the vacuum step of a blank, which is the same stack with a layer of HfO₂, less this stack's. The blank's layer has as many cations as this one. What HSE06 adds to the blank is taken from a blank with eight. No cell was tested for whether bonds still join the silica to the hafnia.", "check_against_measurements": "At this dose the method failed its check. With La, Al and Y, mean shifts from the blank were 0.37 V off, where predicting no shift gives 0.29, though the three came out in the measured order. From the stack with no layer, which wasn't the check's zero, they were 0.20 V off. The measured values were interpolated or scaled from other doses, and the other elements and quantities are unchecked at this one. No measured shift was compared for Po.", "limits": "There is no silicon channel, gate metal or fixed charge, and the layer was put at the interface by hand. The potentials have no explicit long-range electrostatics. PET-MAD's energies favour large dipoles more than r²SCAN's do, so it probably exaggerates differences between layers. The slab's free faces can set its gap. The melt's height is fixed by an assumed volume for each oxide, which the added thickness mostly repeats.", "note": "This is one small glass. Its step scatters from glass to glass by 0.6 to 1.2 V, depending on the layer, so only the mean of many is a prediction. A state's shares are as the DFT code divides it among the atoms, and another division would give other shares.", "zero_of_the_shifts": "The blank only adds HfO₂ to HfO₂, which should shift nothing, yet its vacuum step lies 0.41 ± 0.05 V from that of the stack with no layer, for an unknown cause. So the zero of these shifts is unsure by about that much, and those from the blank were mostly more negative than the measured ones.", "threshold_shift_of_all_cells_V": {"mean": -0.994, "standard_error": 0.062, "cells": 125, "mean_from_the_stack_with_no_layer": -0.578}, "r2SCAN": {"vacuum_step_hafnia_less_silica_eV": -1.679, "slab_gap_eV": 2.985, "highest_filled_state_shares": {"Si": 0.03, "O": 0.85, "Hf": 0.0, "Po": 0.12}, "lowest_empty_state_shares": {"Si": 0.01, "O": 0.5, "Hf": 0.02, "Po": 0.47}, "threshold_shift_V": -0.883, "largest_force_left_eV_per_angstrom": 0.565, "dopants": {"Po": {"effective_coordination_number": 4.11, "oxygen_bond_angstrom": 2.112, "share_of_its_oxygens_on_Si": 0.34, "share_of_its_oxygens_on_Hf": 0.37}}, "Si_O_Si_bridges": 40, "oxygens_on_one_Si": 16, "O_O_bonds": 0}, "structure_from_the_learned_potentials": {"cell_angstrom": [10.5, 10.5, 31.0], "elements": "Si O O O O O Si Si Si O O Si O O O O Si O Si O O Si Si O O O Si O O Si O O Si Si O Si O Si O O Si Si Si O O O O O Si O O O O O O O O O Si O O O Si O Si O Si O O O Si O Hf Hf Hf O O O O O O O O O O O O Hf Hf Hf O O Hf Hf Hf O Hf Hf O Hf Hf O O O O O Hf O O O Hf Hf O Hf O O O Hf O Hf O O O O O O O O Hf O O O O O O Hf Hf Hf O Hf O O O O Po O Po O Po O Po Po O O O O O Po Po O O Po O O Po Po O O O Po O O O O O O Po O O O", "tags": "111000101110100101011000000101000111100011001001010100101011011010010101222211222112211111121122212121211122111121112212211112222212212122211122111111111111111111111111111111111111", "positions_angstrom": [[9.04, 4.248, 11.222], [8.883, 4.971, 9.772], [5.477, 9.501, 10.218], [1.648, 9.165, 5.561], [3.771, 7.743, 5.183], [7.476, 1.032, 5.824], [3.368, 4.296, 14.272], [8.667, 5.42, 8.238], [7.867, 8.459, 18.778], [3.214, 9.719, 17.787], [6.227, 7.042, 10.995], [5.131, 8.196, 5.97], [1.78, 8.626, 12.148], [7.151, 5.95, 8.118], [3.136, 3.356, 7.127], [6.418, 5.644, 18.444], [9.757, 3.975, 6.215], [5.318, 0.44, 15.679], [4.71, 3.02, 7.099], [10.309, 8.909, 13.408], [1.791, 4.397, 9.283], [0.182, 9.459, 6.177], [2.316, 7.725, 5.88], [6.136, 0.165, 7.847], [9.752, 8.157, 5.84], [8.655, 4.036, 7.404], [6.038, 0.501, 6.287], [0.897, 6.502, 10.894], [9.465, 2.635, 5.41], [1.385, 4.952, 10.836], [4.958, 1.707, 6.161], [1.26, 6.576, 5.46], [10.224, 6.617, 6.025], [4.993, 8.127, 10.914], [1.725, 4.398, 14.208], [7.371, 1.503, 11.612], [2.395, 6.208, 18.323], [5.891, 5.716, 7.129], [1.317, 1.88, 8.428], [0.708, 3.971, 6.932], [6.565, 10.368, 9.366], [0.641, 5.578, 14.625], [0.189, 0.71, 8.587], [9.818, 6.382, 7.596], [9.733, 8.377, 11.113], [0.458, 9.828, 7.753], [9.933, 0.17, 5.462], [6.778, 1.273, 10.129], [9.016, 1.282, 6.178], [0.39, 6.515, 13.333], [6.062, 6.858, 5.955], [7.636, 9.716, 19.813], [9.345, 1.273, 7.798], [4.539, 5.926, 8.02], [3.81, 7.555, 9.902], [2.402, 7.455, 7.49], [7.999, 9.569, 9.494], [9.585, 5.311, 5.287], [0.407, 7.63, 12.055], [2.777, 4.709, 11.61], [4.741, 8.423, 7.541], [3.534, 0.508, 12.861], [4.464, 1.79, 12.589], [5.104, 2.772, 8.643], [9.103, 9.795, 10.676], [5.697, 9.625, 5.464], [1.774, 3.389, 7.997], [5.951, 4.298, 11.688], [5.662, 4.224, 6.529], [4.604, 8.257, 12.495], [3.788, 7.325, 8.297], [8.358, 0.177, 11.877], [4.446, 4.532, 25.377], [7.946, 9.785, 25.395], [6.196, 1.868, 24.28], [7.946, 0.753, 24.003], [2.659, 7.359, 22.127], [6.127, 0.691, 18.094], [6.198, 8.49, 25.764], [4.447, 3.279, 23.792], [7.95, 8.534, 23.81], [8.026, 1.662, 20.208], [9.573, 0.759, 17.682], [6.194, 5.68, 25.81], [6.193, 0.434, 25.816], [2.512, 1.816, 17.648], [6.215, 9.825, 21.921], [5.043, 9.525, 17.034], [4.398, 8.712, 21.612], [5.909, 6.016, 20.426], [6.227, 7.263, 22.085], [4.446, 0.752, 23.995], [9.824, 6.146, 20.447], [0.943, 3.15, 21.47], [4.446, 9.786, 25.392], [0.946, 0.753, 23.996], [0.946, 4.534, 25.382], [8.001, 3.069, 21.63], [4.449, 8.532, 23.808], [6.17, 0.717, 20.335], [7.945, 4.532, 25.38], [0.87, 5.203, 21.394], [2.696, 0.436, 25.813], [4.256, 4.227, 18.274], [10.353, 0.48, 14.884], [9.425, 8.683, 18.497], [2.698, 7.122, 24.289], [9.693, 3.24, 25.755], [9.756, 2.255, 22.258], [4.345, 7.29, 20.095], [2.558, 6.047, 20.389], [1.04, 8.848, 21.601], [9.699, 8.493, 25.765], [7.908, 8.687, 21.728], [9.016, 4.4, 20.605], [2.212, 3.934, 19.861], [7.947, 6.008, 23.997], [9.696, 1.871, 24.284], [4.145, 5.095, 21.204], [9.698, 7.123, 24.29], [2.698, 5.681, 25.81], [2.735, 9.875, 21.698], [9.655, 9.802, 21.505], [9.538, 7.287, 22.124], [2.696, 2.376, 22.129], [2.698, 3.241, 25.748], [0.942, 3.28, 23.798], [9.697, 0.436, 25.817], [2.696, 1.869, 24.278], [7.946, 3.28, 23.795], [7.822, 7.256, 19.999], [9.696, 5.681, 25.81], [0.948, 6.005, 23.996], [1.461, 6.402, 15.797], [0.947, 8.531, 23.808], [9.696, 0.411, 19.636], [0.946, 9.787, 25.391], [6.197, 7.123, 24.288], [6.195, 3.238, 25.749], [4.539, 3.209, 21.638], [4.715, 2.074, 20.051], [9.835, 4.791, 15.266], [4.448, 6.005, 23.991], [2.696, 8.493, 25.762], [3.29, 7.772, 14.039], [10.312, 0.288, 10.103], [4.921, 5.665, 16.932], [6.195, 1.963, 22.153], [0.763, 7.515, 17.53], [7.887, 1.416, 15.527], [6.212, 2.042, 16.554], [8.803, 9.015, 14.76], [4.195, 5.664, 13.969], [0.954, 7.431, 20.132], [9.596, 7.595, 16.006], [4.693, 9.869, 19.913], [4.568, 8.143, 15.62], [9.779, 1.988, 16.15], [1.44, 10.482, 13.236], [8.332, 2.812, 11.528], [6.471, 4.894, 15.765], [2.797, 0.502, 19.328], [6.113, 1.529, 12.665], [4.032, 2.967, 13.646], [8.356, 5.364, 16.727], [4.481, 4.088, 10.305], [7.684, 7.599, 13.861], [10.106, 5.962, 18.31], [6.712, 8.408, 17.665], [2.274, 3.835, 17.794], [0.148, 4.017, 11.388], [2.326, 9.566, 14.751], [8.48, 5.335, 12.305], [3.667, 4.111, 15.902], [8.344, 3.424, 17.266], [0.443, 1.92, 19.976], [6.619, 6.027, 12.771], [4.092, 2.28, 11.079], [1.022, 9.889, 19.68], [6.428, 4.349, 21.368]]}, "structure_after_r2SCAN": {"cell_angstrom": [10.5, 10.5, 31.0], "elements": "Si O O O O O Si Si Si O O Si O O O O Si O Si O O Si Si O O O Si O O Si O O Si Si O Si O Si O O Si Si Si O O O O O Si O O O O O O O O O Si O O O Si O Si O Si O O O Si O Hf Hf Hf O O O O O O O O O O O O Hf Hf Hf O O Hf Hf Hf O Hf Hf O Hf Hf O O O O O Hf O O O Hf Hf O Hf O O O Hf O Hf O O O O O O O O Hf O O O O O O Hf Hf Hf O Hf O O O O Po O Po O Po O Po Po O O O O O Po Po O O Po O O Po Po O O O Po O O O O O O Po O O O", "tags": "111000101110100101011000000101000111100011001001010100101011011010010101222211222112211111121122212121211122111121112212211112222212212122211122111111111111111111111111111111111111", "positions_angstrom": [[9.15, 4.276, 11.212], [8.914, 4.97, 9.766], [5.537, 9.606, 10.167], [1.648, 9.165, 5.561], [3.771, 7.743, 5.183], [7.476, 1.032, 5.824], [3.593, 4.486, 14.024], [8.667, 5.42, 8.238], [8.316, 8.809, 18.351], [3.47, 9.952, 17.418], [6.338, 7.114, 10.857], [5.131, 8.196, 5.97], [1.971, 8.677, 11.961], [7.151, 5.95, 8.118], [3.136, 3.356, 7.127], [6.856, 6.032, 18.005], [9.757, 3.975, 6.215], [5.606, 0.607, 15.35], [4.71, 3.02, 7.099], [10.45, 9.098, 13.173], [1.89, 4.391, 9.258], [0.182, 9.459, 6.177], [2.316, 7.725, 5.88], [6.136, 0.165, 7.847], [9.752, 8.157, 5.84], [8.655, 4.036, 7.404], [6.038, 0.501, 6.287], [1.09, 6.558, 10.68], [9.465, 2.635, 5.41], [1.511, 4.998, 10.768], [4.958, 1.707, 6.161], [1.26, 6.576, 5.46], [10.224, 6.617, 6.025], [5.11, 8.205, 10.822], [1.953, 4.514, 14.043], [7.525, 1.525, 11.568], [2.813, 6.45, 17.932], [5.891, 5.716, 7.129], [1.317, 1.88, 8.428], [0.708, 3.971, 6.932], [6.648, 10.428, 9.333], [0.902, 5.74, 14.392], [0.189, 0.71, 8.587], [9.818, 6.382, 7.596], [9.83, 8.342, 10.963], [0.458, 9.828, 7.753], [9.933, 0.17, 5.462], [6.935, 1.338, 10.077], [9.016, 1.282, 6.178], [0.563, 6.627, 13.095], [6.062, 6.858, 5.955], [8.094, 10.085, 19.354], [9.345, 1.273, 7.798], [4.539, 5.926, 8.02], [3.882, 7.594, 9.895], [2.402, 7.455, 7.49], [8.058, 9.584, 9.444], [9.585, 5.311, 5.287], [0.619, 7.704, 11.822], [2.899, 4.74, 11.548], [4.741, 8.423, 7.541], [3.713, 0.59, 12.922], [4.631, 1.843, 12.561], [5.104, 2.772, 8.643], [9.163, 9.773, 10.626], [5.697, 9.625, 5.464], [1.774, 3.389, 7.997], [6.124, 4.378, 11.537], [5.662, 4.224, 6.529], [4.817, 8.438, 12.402], [3.788, 7.325, 8.297], [8.413, 0.131, 11.845], [4.848, 4.878, 24.897], [8.348, 10.131, 24.915], [6.598, 2.214, 23.8], [8.348, 1.099, 23.523], [3.078, 7.714, 21.646], [6.546, 1.08, 17.66], [6.6, 8.836, 25.284], [4.849, 3.625, 23.312], [8.352, 8.88, 23.33], [8.397, 2.053, 19.736], [9.9, 1.015, 17.287], [6.596, 6.026, 25.33], [6.595, 0.78, 25.336], [3.23, 2.115, 17.263], [6.602, 10.16, 21.426], [5.367, 9.799, 16.833], [4.836, 9.021, 21.122], [6.353, 6.353, 20.001], [6.648, 7.597, 21.623], [4.848, 1.098, 23.515], [10.238, 6.505, 19.995], [1.364, 3.494, 21.046], [4.847, 10.132, 24.912], [1.348, 1.099, 23.516], [1.348, 4.88, 24.902], [8.376, 3.415, 21.187], [4.85, 8.878, 23.329], [6.585, 1.07, 19.867], [8.346, 4.878, 24.901], [1.285, 5.524, 20.88], [3.098, 0.782, 25.333], [4.776, 4.542, 17.951], [10.661, 0.912, 14.49], [9.88, 8.939, 18.08], [3.1, 7.468, 23.809], [10.094, 3.586, 25.276], [10.164, 2.541, 21.741], [4.793, 7.603, 19.585], [3.021, 6.367, 19.984], [1.438, 9.201, 21.132], [10.101, 8.838, 25.286], [8.335, 9.056, 21.276], [9.364, 4.817, 20.248], [2.903, 4.178, 19.635], [8.348, 6.354, 23.517], [10.097, 2.217, 23.804], [4.607, 5.531, 20.923], [10.099, 7.469, 23.81], [3.1, 6.027, 25.33], [3.199, 10.191, 21.166], [10.04, 10.188, 21.106], [9.981, 7.67, 21.652], [3.071, 2.621, 21.688], [3.099, 3.587, 25.268], [1.343, 3.626, 23.318], [10.099, 0.782, 25.337], [3.098, 2.215, 23.799], [8.347, 3.626, 23.315], [8.238, 7.616, 19.572], [10.098, 6.027, 25.33], [1.35, 6.351, 23.516], [1.786, 6.644, 15.45], [1.348, 8.877, 23.328], [10.115, 0.873, 19.27], [1.348, 10.133, 24.911], [6.599, 7.469, 23.809], [6.597, 3.584, 25.269], [4.864, 3.558, 21.13], [5.025, 2.298, 19.607], [10.115, 4.986, 15.045], [4.849, 6.351, 23.512], [3.098, 8.839, 25.282], [3.481, 8.008, 13.888], [10.356, 0.306, 10.113], [5.248, 6.011, 16.61], [6.56, 2.305, 21.674], [1.118, 7.814, 17.158], [8.188, 1.726, 15.115], [6.45, 2.276, 16.073], [8.97, 9.161, 14.526], [4.365, 5.846, 13.594], [1.4, 7.781, 19.667], [9.921, 7.82, 15.698], [5.173, 10.134, 19.298], [4.816, 8.368, 15.464], [10.028, 2.31, 15.801], [1.588, 10.598, 13.021], [8.536, 2.795, 11.534], [6.75, 5.247, 15.369], [3.243, 0.804, 18.941], [6.275, 1.618, 12.617], [4.284, 3.102, 13.563], [8.609, 5.638, 16.426], [4.573, 4.085, 10.258], [7.841, 7.728, 13.772], [10.497, 6.243, 17.915], [7.173, 8.749, 17.226], [2.768, 4.075, 17.55], [0.267, 4.114, 11.358], [2.303, 9.625, 14.61], [8.584, 5.332, 12.31], [3.957, 4.471, 15.65], [8.511, 3.688, 16.92], [0.872, 2.428, 19.396], [6.717, 6.1, 12.615], [4.204, 2.304, 11.059], [1.366, 10.312, 19.337], [6.771, 4.561, 20.693]]}, "run_times": ["melt and quench of 2 cells with the learned potential PET-MAD, 64 runs (180 atoms): 2,282 to 5,614 s each on 4 vCPUs (AMD EPYC, Intel Xeon).", "r²SCAN relaxation, 125 runs (180 atoms): 620 to 2,383 s each on 16 vCPUs (AMD EPYC, Intel Xeon).", "HSE06 single point, 4 runs (180 atoms): 995 to 1,113 s each on 16 vCPUs (AMD EPYC)."]}